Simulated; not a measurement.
{"subject": "A step of wet etching: the Si–N bond of Si(OSiH₃)₂(OH)–NHSiH₃, attacked in water by H₃PO₄, with 3 further water molecules", "context": "The cluster is a free molecule that stands for one site of silicon oxynitride, with no lattice to hold it. The etchant is met in hot phosphoric acid. Clusters and etchants are crossed systematically, so this needn't be a workable etch, and one step's rate isn't a film's etch rate.", "cluster_smiles": "O[Si:1](O[SiH3])(O[SiH3])[NH:2][SiH3]", "etchant_smiles": "[OH:3]P(O)(O)=O", "numbered_atoms": "1 is the centre, 2 leaves it, and 3 or an atom like it attacks. Protons on N, O, S and halogens are free to move, so the names are of the starting forms.", "total_charge": 0, "method": {"search": "A learned potential (OrbMol-v2), with a correction for the solvent that we fitted to DFT, searched at random for the complexes, intermediates and saddles, with protons passing directly or by way of the other molecules. It kept only paths on which the named etchant breaks the named bond, though a water may bind the centre too, and which leave the cluster's other bonds whole. So an attack by another of the molecules, on another bond or on a capping group may be faster. Most of that search ran on a quicker network that we taught to copy the potential, which then refined the lowest. All structures are closed shells, so no path by way of radicals, or of the solid's own electrons and holes, was searched.", "structures_and_vibrations": "B3LYP-D4 in PySCF, in a C-PCM continuum of water with SMD's radii (but at least 2 Å for metals), then converged the lowest candidates, followed each saddle downhill to both its ends by relaxations in short steps, and gave the vibrations, by differences of its forces. Its basis is def2-SVP on H to F, and def2-TZVP on heavier atoms without the main groups' f functions, with diffuse functions on N, chalcogens and halogens. Every structure, vibration and energy here is from DFT or beyond. ", "energies": "Final energies are single points by PySCF, in the def2-TZVPD basis with density fitting, in SMD's continuum of water at 25 °C, with SMD18's radii for Br and I and at least 2 Å for each metal. Elements past Kr have def2's scalar-relativistic core potentials, and there is no other relativity, no spin–orbit coupling and no counterpoise correction. The second continuum is C-PCM, with 1.2 times the van der Waals radii (1.32 Å for H, and at least 2.4 Å for metals) and no surface tensions. The values in a vacuum are on the same structures. There most ions with two or more negative charges don't bind their last electrons, which only the basis holds in. CCSD(T) is a composite estimate of its basis limit in a vacuum, with ωB97M-V's solvation energy added: Hartree–Fock in quadruple zeta, MP2's correlation extrapolated from triple and quadruple zeta (both by PySCF), and Psi4's DLPNO-CCSD(T) less its local MP2 in triple zeta, with its normal cut-offs, but for a tight one on pairs and looser ones on triples. The bases are jun-cc-pV(n+d)Z for H, B to F and Al to Cl, cc-pwCVnZ for the d block, and aug-cc-pwCVnZ less its highest diffuse shell for the heavier p block, with core potentials from Cu on. The d block's outer cores and the heavier p block's d shells are correlated, and other cores are frozen. On 14 small reactions of ours, the local approximation was 0.014 eV (0.6% of their mean size) from canonical CCSD(T) on average, and at most 0.04 eV (3%), and bound every complex a little too weakly.", "charges_and_bond_orders": "Charges, Wiberg's bond orders (both in intrinsic atomic orbitals) and frontier levels are ωB97M-V's in SMD. Atoms are numbered by their lines in that point's own structure, and angles are in degrees.", "free_energies": "A free energy adds to each method's energy the zero-point and thermal terms of a rigid rotor and harmonic oscillator, with Grimme's free-rotor entropy for soft modes, at 1 mol/L. Each state is the lowest arrangement that was found for it, with no symmetry number or entropy of conformers, so values are for one bond. Changes of conformer and of hydrogen bonds, the moves of protons away from an intermediate's centre or within the reactants' and products' complexes, and a metal's uptake of water are all taken to be fast.", "barriers_and_rates": "The barrier is the largest rise in free energy along the path, from the separate reactants, their complex, or any intermediate that is reached before that rise's top. B3LYP-D4, with estimated thermal terms, judges which minima off the path are so reached. But where such a minimum seemed deep enough to raise the barrier, and its way in lay within about 30 kJ/mol of that top, ωB97M-V at 25 °C settles it for all methods. Every method's barrier is along the path that is lowest by ωB97M-V, which needn't be its own lowest. Rates are Eyring's, with no tunnelling or recrossing. The continuum is that of pure water at 25 °C at every temperature, which is a rough stand-in for a hot or concentrated bath, and its own entropy is counted in the energy. Bringing molecules together costs a gas's entropy here, so a barrier from the separate reactants probably grows too fast with temperature, by roughly 15 kJ/mol in 100 K, and these rates give no reliable activation energy."}, "known_errors": "These calculations missed their check against measurements, in every method. On 31 measured rates of molecules in water, ωB97M-V's barriers are 13 kJ/mol (17%) off on average, which is over a hundredfold in rate. It orders 49 of 53 clearly different pairs of molecules' rates rightly, but its differences are about as far off as the measured ones are large. Against 19 etch rates of Si, Ge and their compounds, each taken as one site's barrier, it's 27 kJ/mol (30%) off, and orders only 16 of 21 clear pairs rightly, so it doesn't predict selectivities. Its 22 activation energies are 30 kJ/mol (51%) too low on average. No molecule tested an oxidation, fluoride's attack on Si, or any bond of Si or Ge but Si–O, and nothing tested HfO₂, ZrO₂, a low-k film or any III–V compound but AlN. For Si–N bonds, ωB97M-V's barriers are 38 kJ/mol (40%) too low on average against six etch rates of silicon nitride, and they wrongly make it faster than silica in dilute HF. In our own tests, three new searches in place of the one, with an earlier and less thorough way of following them up, moved 102 barriers by 4 kJ/mol (6%) on average, 13 of them by over 10, and by at most 26. Converging and vibrating the structures again in a triple-zeta basis on every atom moved 21 smaller cases' barriers by 1.2 kJ/mol (1.4%) on average, and by at most 4. The forces leave out the grid's response. Adding it, on a finer grid, moved 34 structures' free energies by 0.3 kJ/mol on average (0.4% of a typical barrier), and by at most 3.", "separate_reactants": {"about": "The zero of every level is the cluster alone at 1 mol/L, and the etchant together with its waters at 1 mol/L, each in the continuum.", "cluster": {"centre": "Si2", "centre's_charge": 1.91, "centre's_neighbours": [{"atoms": "Si2–N3", "group": "NH(Si), which leaves", "length_ang": 1.701, "bond_order": 0.78, "charge": -1.21, "hydrogen_bonds_accepted": 0}, {"atoms": "Si2–O1", "group": "OH", "length_ang": 1.638, "bond_order": 0.76, "charge": -0.9, "hydrogen_bonds_accepted": 0, "angle_from_the_leaving_atom": 113}, {"atoms": "Si2–O5", "group": "O(Si)", "length_ang": 1.63, "bond_order": 0.71, "charge": -1.02, "hydrogen_bonds_accepted": 0, "angle_from_the_leaving_atom": 105}, {"atoms": "Si2–O7", "group": "O(Si)", "length_ang": 1.63, "bond_order": 0.72, "charge": -1.02, "hydrogen_bonds_accepted": 0, "angle_from_the_leaving_atom": 114}], "highest_filled_eV": -9.947, "lowest_empty_eV": 0.745}, "etchant_with_its_waters": {"molecules": "H₃PO₄ + 3 H₂O", "highest_filled_eV": -11.023, "imaginary_modes_counted_as_real_per_cm": ["14i"]}}, "mechanism": "associative: the centre takes a new group, and the bond breaks afterwards", "lowest_path_found": [{"point": "the reactants' complex", "molecules": "Si₄H₁₂NO₃⁺ + H₂PO₄⁻ + 3 H₂O", "free_energy_at_25_C_kJ_per_mol": {"ωB97M-V": 31.1, "PBE0-D3(BJ)": 20.4, "r²SCAN-D4": 21.4, "LC-ωPBE-D3(BJ)": 25.4, "ωB97M-V in C-PCM": 28.9}, "energy_without_thermal_terms_by_ωB97M-V_kJ_per_mol": -41.1, "centre": "Si2", "centre's_charge": 1.92, "centre's_neighbours": [{"atoms": "Si2–N7", "group": "NH₂(Si), which leaves", "length_ang": 1.805, "bond_order": 0.57, "charge": -1.0, "hydrogen_bonds_accepted": 0}, {"atoms": "Si2–O1", "group": "OH", "length_ang": 1.606, "bond_order": 0.84, "charge": -0.92, "hydrogen_bonds_accepted": 0, "angle_from_the_leaving_atom": 108}, {"atoms": "Si2–O3", "group": "O(Si)", "length_ang": 1.606, "bond_order": 0.77, "charge": -1.01, "hydrogen_bonds_accepted": 0, "angle_from_the_leaving_atom": 107}, {"atoms": "Si2–O5", "group": "O(Si)", "length_ang": 1.61, "bond_order": 0.75, "charge": -1.01, "hydrogen_bonds_accepted": 0, "angle_from_the_leaving_atom": 105}], "imaginary_modes_counted_as_real_per_cm": ["24i"]}, {"point": "saddle 1", "what": "Between the two ends of its descents, Si2–O13 forms.", "unstable_mode_per_cm": "66i", "that_mode_mostly_changes": ["Si2–O13"], "free_energy_at_25_C_kJ_per_mol": {"ωB97M-V": 39.7, "PBE0-D3(BJ)": 40.8, "r²SCAN-D4": 38.4, "LC-ωPBE-D3(BJ)": 37.6, "ωB97M-V in C-PCM": 42.8}, "energy_without_thermal_terms_by_ωB97M-V_kJ_per_mol": -35.7, "centre": "Si2", "centre's_charge": 1.88, "centre's_neighbours": [{"atoms": "Si2–N7", "group": "NH₂(Si), which leaves", "length_ang": 1.855, "bond_order": 0.53, "charge": -0.95, "hydrogen_bonds_accepted": 0}, {"atoms": "Si2–O1", "group": "OH", "length_ang": 1.614, "bond_order": 0.83, "charge": -0.92, "hydrogen_bonds_accepted": 0, "angle_from_the_leaving_atom": 98}, {"atoms": "Si2–O3", "group": "O(Si)", "length_ang": 1.616, "bond_order": 0.74, "charge": -1.01, "hydrogen_bonds_accepted": 0, "angle_from_the_leaving_atom": 97}, {"atoms": "Si2–O5", "group": "O(Si)", "length_ang": 1.618, "bond_order": 0.73, "charge": -1.0, "hydrogen_bonds_accepted": 0, "angle_from_the_leaving_atom": 97}, {"atoms": "Si2–O13", "group": "O(P)", "length_ang": 2.449, "bond_order": 0.16, "charge": -1.0, "hydrogen_bonds_accepted": 1, "angle_from_the_leaving_atom": 177}]}, {"point": "intermediate 1", "what": "an adduct", "molecules": "Si₄H₁₄PNO₇ + 3 H₂O", "free_energy_at_25_C_kJ_per_mol": {"PBE0-D3(BJ)": 10.0, "r²SCAN-D4": 7.3, "LC-ωPBE-D3(BJ)": 7.1, "ωB97M-V in C-PCM": 13.7}, "energy_without_thermal_terms_by_ωB97M-V_kJ_per_mol": -71.3, "centre": "Si2", "centre's_charge": 1.85, "centre's_neighbours": [{"atoms": "Si2–N7", "group": "NH₂(Si), which leaves", "length_ang": 1.991, "bond_order": 0.41, "charge": -0.93, "hydrogen_bonds_accepted": 0}, {"atoms": "Si2–O1", "group": "OH", "length_ang": 1.648, "bond_order": 0.77, "charge": -0.92, "hydrogen_bonds_accepted": 0, "angle_from_the_leaving_atom": 87}, {"atoms": "Si2–O3", "group": "O(Si)", "length_ang": 1.648, "bond_order": 0.68, "charge": -1.01, "hydrogen_bonds_accepted": 0, "angle_from_the_leaving_atom": 87}, {"atoms": "Si2–O5", "group": "O(Si)", "length_ang": 1.647, "bond_order": 0.69, "charge": -1.02, "hydrogen_bonds_accepted": 0, "angle_from_the_leaving_atom": 88}, {"atoms": "Si2–O13", "group": "O(P)", "length_ang": 1.829, "bond_order": 0.48, "charge": -0.96, "hydrogen_bonds_accepted": 1, "angle_from_the_leaving_atom": 178}]}, {"point": "saddle 2", "what": "Between the two ends of its descents, Si2–N7 breaks.", "unstable_mode_per_cm": "129i", "that_mode_mostly_changes": ["Si2–N7"], "free_energy_at_25_C_kJ_per_mol": {"ωB97M-V": 16.6, "PBE0-D3(BJ)": 17.2, "r²SCAN-D4": 13.6, "LC-ωPBE-D3(BJ)": 16.1, "ωB97M-V in C-PCM": 15.5}, "energy_without_thermal_terms_by_ωB97M-V_kJ_per_mol": -58.0, "centre": "Si2", "centre's_charge": 1.9, "centre's_neighbours": [{"atoms": "Si2–N7", "group": "NH₂(Si), which leaves", "length_ang": 2.464, "bond_order": 0.19, "charge": -0.98, "hydrogen_bonds_accepted": 0}, {"atoms": "Si2–O1", "group": "OH", "length_ang": 1.645, "bond_order": 0.74, "charge": -0.86, "hydrogen_bonds_accepted": 1, "angle_from_the_leaving_atom": 82}, {"atoms": "Si2–O3", "group": "O(Si)", "length_ang": 1.615, "bond_order": 0.73, "charge": -1.01, "hydrogen_bonds_accepted": 0, "angle_from_the_leaving_atom": 82}, {"atoms": "Si2–O5", "group": "O(Si)", "length_ang": 1.621, "bond_order": 0.72, "charge": -1.0, "hydrogen_bonds_accepted": 0, "angle_from_the_leaving_atom": 80}, {"atoms": "Si2–O12", "group": "O(P)", "length_ang": 1.699, "bond_order": 0.59, "charge": -0.98, "hydrogen_bonds_accepted": 0, "angle_from_the_leaving_atom": 176}]}, {"point": "the products' complex", "molecules": "Si₃H₈PO₇⁻ + SiH₆N⁺ + 3 H₂O", "free_energy_at_25_C_kJ_per_mol": {"ωB97M-V": -29.9, "PBE0-D3(BJ)": -36.2, "r²SCAN-D4": -39.4, "LC-ωPBE-D3(BJ)": -33.2, "ωB97M-V in C-PCM": -26.0}, "energy_without_thermal_terms_by_ωB97M-V_kJ_per_mol": -110.9, "centre": "Si2", "centre's_charge": 1.94, "centre's_neighbours": [{"atoms": "Si2–N7", "group": "NH₃(Si), which leaves", "length_ang": 4.478, "bond_order": 0, "charge": -0.79, "hydrogen_bonds_accepted": 0}, {"atoms": "Si2–O1", "group": "OH", "length_ang": 1.623, "bond_order": 0.78, "charge": -0.91, "hydrogen_bonds_accepted": 1}, {"atoms": "Si2–O3", "group": "O(Si)", "length_ang": 1.614, "bond_order": 0.74, "charge": -1.01, "hydrogen_bonds_accepted": 0}, {"atoms": "Si2–O5", "group": "O(Si)", "length_ang": 1.615, "bond_order": 0.74, "charge": -1.01, "hydrogen_bonds_accepted": 0}, {"atoms": "Si2–O12", "group": "O(P)", "length_ang": 1.645, "bond_order": 0.68, "charge": -0.99, "hydrogen_bonds_accepted": 0}], "imaginary_modes_counted_as_real_per_cm": ["16i"]}], "barrier": {"at_25_C_kJ_per_mol": {"ωB97M-V": 39.7, "PBE0-D3(BJ)": 40.8, "r²SCAN-D4": 38.4, "LC-ωPBE-D3(BJ)": 37.6, "ωB97M-V in C-PCM": 42.8}, "range_over_the_methods_kJ_per_mol": 5.2, "that_range_as_percent_of_ωB97M-V's_barrier": 13, "by_ωB97M-V_it_runs": "from the separate reactants to saddle 1", "its_parts_by_ωB97M-V_kJ_per_mol": {"energy_in_a_vacuum": -66.5, "the_continuum": 30.8, "zero_point_energy": 14.1, "thermal_enthalpy": -2.6, "minus_T_times_entropy": 63.8}, "the_same_rise_by_the_structures'_B3LYP-D4_kJ_per_mol": 41.2}, "rates": [{"celsius": 25, "barrier_by_ωB97M-V_kJ_per_mol": 39.7, "log10_of_the_rate_per_second_with_1_mol_per_L_of_etchant": {"ωB97M-V": 5.8, "PBE0-D3(BJ)": 5.6, "r²SCAN-D4": 6.1, "LC-ωPBE-D3(BJ)": 6.2, "ωB97M-V in C-PCM": 5.3}, "log10_of_the_dilute_rate_constant_from_the_separate_reactants_by_ωB97M-V_L_per_mol_s": 5.8}, {"celsius": 80, "barrier_by_ωB97M-V_kJ_per_mol": 51.3, "log10_of_the_rate_per_second_with_1_mol_per_L_of_etchant": {"ωB97M-V": 5.3, "PBE0-D3(BJ)": 5.1, "r²SCAN-D4": 5.5, "LC-ωPBE-D3(BJ)": 5.6, "ωB97M-V in C-PCM": 4.8}}, {"celsius": 160, "barrier_by_ωB97M-V_kJ_per_mol": 68.0, "log10_of_the_rate_per_second_with_1_mol_per_L_of_etchant": {"ωB97M-V": 4.8, "PBE0-D3(BJ)": 4.6, "r²SCAN-D4": 4.9, "LC-ωPBE-D3(BJ)": 5.0, "ωB97M-V in C-PCM": 4.4}}], "net_reaction": {"about": "That bond's reaction with the neutral reagent, between separate molecules in the continuum with no explicit water, each at 1 mol/L but for water, which is pure. Against eight measured equilibria, ωB97M-V's net reactions are 28 kJ/mol (109%) too favourable for the four in which HF replaces a borate's OH, and 6 (47%) off on average for the rest.", "smiles": "O=P(O)(O)O + O[Si](N[SiH3])(O[SiH3])O[SiH3] >> N[SiH3] + O=P(O)(O)O[Si](O)(O[SiH3])O[SiH3]", "free_energy_at_25_C_kJ_per_mol": {"ωB97M-V": -32.0, "PBE0-D3(BJ)": -29.2, "r²SCAN-D4": -32.3, "LC-ωPBE-D3(BJ)": -30.9, "CCSD(T)": -31.7, "ωB97M-V in C-PCM": -32.8}, "energy_without_thermal_terms_by_ωB97M-V_kJ_per_mol": -37.1}, "other_saddles_or_held_points": {"about": "These are the structures' own B3LYP-D4 energies, with no thermal terms, above the reactants' complex. None is on the paths above.", "list": [{"between": ["the reactants' complex", "an adduct"], "is_a_saddle": true, "energy_kJ_per_mol": 45.6, "changing_bonds_ang": ["Si–O 2.13"]}, {"between": ["intermediate 1", "an adduct"], "is_a_saddle": true, "energy_kJ_per_mol": 49.9, "changing_bonds_ang": ["N–H 1.36", "O–H 1.18"]}]}, "starts_in_the_search": 9635, "series": ["Si(OH)–NHSiH₃, with NHSiH₃ or OSiH₃ on the centre, in which what changes is the number of OSiH₃ groups on the centre", "Si(OSiH₃)₂(OH)–NHSiH₃ with each etchant"], "structures_ang": {"the separate cluster": ["O -2.642 -0.299 -0.688", "Si -1.043 -0.126 -0.378", "N -0.275 1.007 -1.388", "Si 0.816 2.270 -0.908", "O -0.769 0.400 1.140", "Si -0.181 0.034 2.635", "O -0.471 -1.644 -0.534", "Si 0.899 -2.505 -0.849", "H -3.190 0.500 -0.712", "H -0.459 0.936 -2.390", "H 0.129 3.364 -0.174", "H 1.883 1.741 -0.023", "H 1.424 2.828 -2.140", "H 0.655 1.166 3.096", "H 0.636 -1.202 2.563", "H -1.313 -0.168 3.570", "H 1.018 -2.733 -2.309", "H 0.794 -3.804 -0.147", "H 2.089 -1.764 -0.366"], "the reactants' complex": ["O -1.431 -1.492 0.165", "Si -0.468 -0.896 1.303", "O 0.191 -2.081 2.165", "Si 0.525 -2.800 3.618", "O -1.145 0.197 2.272", "Si -2.115 1.523 2.478", "N 0.889 -0.029 0.488", "Si 2.348 0.525 1.419", "O -0.643 1.837 -3.067", "P -1.492 1.510 -1.765", "O -2.782 2.445 -1.939", "O -0.713 1.877 -0.531", "O -2.025 0.095 -1.817", "O -0.644 -1.791 -3.209", "O 1.909 1.307 -2.778", "O 1.647 -1.270 -1.897", "H -1.719 -0.891 -0.593", "H 0.916 -4.200 3.343", "H 1.640 -2.072 4.266", "H -0.679 -2.757 4.478", "H -1.295 2.751 2.397", "H -3.185 1.536 1.457", "H -2.712 1.411 3.829", "H 0.402 0.813 0.046", "H 3.122 -0.684 1.755", "H 1.846 1.215 2.621", "H 3.088 1.430 0.519", "H 0.346 1.649 -2.962", "H -2.595 3.397 -1.871", "H -0.593 -1.557 -4.148", "H 0.844 -1.551 -2.414", "H -1.189 -1.078 -2.792", "H 1.934 0.370 -2.462", "H 2.268 1.830 -2.044", "H 2.300 -1.979 -1.984", "H 1.209 -0.591 -0.345"], "saddle 1": ["O -1.881 0.791 -1.009", "Si -1.048 -0.463 -0.428", "O -0.875 -0.634 1.170", "Si -0.558 0.199 2.559", "O 0.096 -1.149 -1.344", "Si 1.349 -0.809 -2.367", "N -2.350 -1.763 -0.659", "Si -1.787 -3.496 -0.691", "O 1.076 3.512 0.861", "P 0.735 2.622 -0.438", "O 1.942 2.997 -1.380", "O -0.551 3.064 -1.078", "O 0.751 1.156 -0.054", "O 3.051 0.175 0.976", "O 4.236 1.975 -0.673", "O -4.114 -1.356 1.509", "H -1.453 1.696 -1.070", "H -0.955 1.619 2.424", "H -1.368 -0.438 3.624", "H 0.875 0.099 2.909", "H 1.100 0.463 -3.081", "H 2.628 -0.752 -1.632", "H 1.397 -1.921 -3.344", "H -2.870 -1.564 -1.525", "H -2.979 -4.321 -0.408", "H -0.769 -3.635 0.365", "H -1.253 -3.756 -2.038", "H 0.441 3.398 1.588", "H 2.847 2.625 -1.104", "H 3.064 0.392 1.920", "H -4.928 -1.885 1.499", "H 2.166 0.489 0.653", "H 3.936 1.308 0.000", "H 4.782 2.609 -0.184", "H -3.675 -1.599 2.340", "H -3.055 -1.644 0.112"], "intermediate 1": ["O -2.737 0.365 -0.643", "Si -1.428 -0.574 -0.298", "O -1.036 -0.974 1.252", "Si -0.677 -0.373 2.739", "O -0.603 -1.346 -1.496", "Si 0.341 -1.015 -2.802", "N -2.677 -2.124 -0.272", "Si -2.066 -3.612 0.544", "O 0.164 3.054 0.800", "P -0.292 2.349 -0.528", "O 0.750 2.693 -1.652", "O -1.647 2.828 -0.922", "O -0.235 0.812 -0.294", "O 2.365 0.027 0.433", "O 2.272 2.215 2.053", "O 3.187 1.841 -1.432", "H -2.548 1.322 -0.788", "H 0.772 -0.521 3.007", "H -1.059 1.056 2.830", "H -1.440 -1.152 3.742", "H 1.747 -0.791 -2.397", "H 0.275 -2.191 -3.702", "H -0.164 0.181 -3.519", "H -2.955 -2.322 -1.241", "H -2.812 -4.761 -0.020", "H -2.345 -3.482 1.985", "H -0.627 -3.756 0.260", "H 1.011 2.728 1.264", "H 1.712 2.377 -1.537", "H 1.423 0.128 0.180", "H 3.083 1.113 -0.774", "H 2.518 -0.919 0.570", "H 2.463 1.363 1.593", "H 3.041 2.779 1.878", "H 3.761 2.495 -1.003", "H -3.542 -1.814 0.188"], "saddle 2": ["O 0.180 -1.324 1.141", "Si -0.102 -0.660 -0.337", "O -1.455 0.186 -0.587", "Si -2.856 0.920 -0.160", "O 0.500 -1.392 -1.652", "Si 1.638 -1.347 -2.841", "N -1.660 -2.560 -0.524", "Si -2.193 -2.754 -2.194", "O 0.091 2.926 0.096", "P 1.161 2.059 -0.663", "O 2.592 2.504 -0.193", "O 1.024 0.595 -0.124", "O 1.004 2.208 -2.127", "O 3.290 1.823 2.198", "O -0.264 2.525 2.622", "O 1.221 0.291 3.092", "H 1.238 -0.144 3.957", "H -3.103 2.040 -1.094", "H -3.964 -0.063 -0.256", "H -2.771 1.425 1.231", "H 2.849 -0.631 -2.378", "H 1.985 -2.747 -3.179", "H 1.077 -0.673 -4.034", "H -2.431 -2.396 0.130", "H -3.464 -3.520 -2.266", "H -2.416 -1.425 -2.801", "H -1.143 -3.495 -2.926", "H 0.879 -0.374 2.448", "H 2.865 2.234 0.753", "H -1.177 -3.400 -0.191", "H 2.599 1.209 2.554", "H -0.303 -2.119 1.403", "H -1.201 2.312 2.750", "H -0.025 2.759 1.096", "H 4.111 1.308 2.182", "H 0.227 1.702 2.872"], "the products' complex": ["O -2.408 0.025 -0.229", "Si -0.962 0.762 -0.272", "O -0.325 0.671 -1.752", "Si 0.693 -0.058 -2.823", "O -1.134 2.311 0.152", "Si -0.942 3.464 1.314", "N 2.932 1.455 1.828", "Si 3.242 2.131 0.156", "O 2.135 -1.086 1.567", "P 0.744 -1.332 1.057", "O 0.587 -2.127 -0.206", "O 0.065 0.114 0.837", "O -0.098 -1.960 2.251", "O -3.045 -1.655 -2.151", "O -1.595 -3.512 -0.821", "O -2.600 -2.277 1.461", "H -0.731 -3.057 -0.615", "H 2.039 -0.217 -2.229", "H 0.150 -1.372 -3.235", "H 0.779 0.831 -4.005", "H 0.446 3.427 1.833", "H -1.891 3.219 2.425", "H -1.213 4.779 0.693", "H 2.212 1.983 2.341", "H 4.150 1.165 -0.488", "H 1.928 2.213 -0.498", "H 3.859 3.456 0.353", "H -2.695 -1.409 1.018", "H -2.647 -1.436 -3.008", "H 2.598 0.435 1.776", "H 3.774 1.462 2.419", "H -2.669 -0.559 -1.005", "H -1.067 -2.118 2.015", "H -1.381 -4.424 -1.067", "H -2.518 -2.419 -1.805", "H -2.411 -2.886 0.712"]}, "run_times": ["search by a learned potential (OrbMol-v2) plus a model of solvation (36 atoms): 734 s on 32 vCPUs (AMD EPYC).", "convergence of saddles, with the descents to their ends, by B3LYP-D4 in C-PCM water, in PySCF, 4 runs (36 atoms): 836 to 2,252 s each on 16 vCPUs (AMD EPYC, Intel Xeon).", "relaxation of the lowest candidates by B3LYP-D4 in C-PCM water, in PySCF, 3 runs (36 atoms): 1,014 to 1,956 s each on 16 vCPUs (AMD EPYC, Intel Xeon).", "vibrations by B3LYP-D4 in C-PCM water, in PySCF, 10 runs (36 atoms): 765 to 1,663 s each on 32 vCPUs (AMD EPYC, Intel Xeon).", "def2-TZVPD single points in PySCF, in four functionals in SMD water, and in ωB97M-V also in C-PCM and a vacuum, 7 runs (36 atoms): 1,197 to 2,236 s each on 8 vCPUs (AMD EPYC, Intel Xeon).", "search by a learned potential (OrbMol-v2) plus a model of solvation, 3 runs (17 to 20 atoms): 198 to 428 s each on 16 vCPUs (AMD EPYC, Intel Xeon).", "relaxation of the lowest candidates by B3LYP-D4 in C-PCM water, in PySCF, 2 runs (19 to 20 atoms): 233 to 309 s each on 8 vCPUs (AMD EPYC, Intel Xeon).", "vibrations by B3LYP-D4 in C-PCM water, in PySCF, 3 runs (17 to 20 atoms): 212 to 582 s each on 16 vCPUs (AMD EPYC).", "relaxation of the lowest candidates by B3LYP-D4 in C-PCM water, in PySCF, 3 runs (7 to 17 atoms): 19 to 276 s each on 4 vCPUs (AMD EPYC).", "search by a learned potential (OrbMol-v2) plus a model of solvation, 2 runs (7 to 8 atoms): 22 to 161 s each on 4 vCPUs (AMD EPYC).", "vibrations by B3LYP-D4 in C-PCM water, in PySCF, 2 runs (7 to 8 atoms): 32 to 79 s each on 4 vCPUs (AMD EPYC).", "def2-TZVPD single points in PySCF, in four functionals in SMD water, and in ωB97M-V also in C-PCM and a vacuum, 5 runs (7 to 20 atoms): 45 to 418 s each on 4 vCPUs (AMD EPYC)."]}